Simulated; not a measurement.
{"what": "The passage of one Ca atom through graphene with a 21.8° tilt boundary of pentagons and heptagons.", "series": ["Metals through graphene with a 21.8° tilt boundary of pentagons and heptagons (the metal changes)", "Ca through openings in graphene (the opening changes)"], "method": "Plane-wave PAW DFT in our DFT code, with a smooth cutoff about 390 eV, Gaussian smearing of 0.05 eV, a dipole correction and a search for lower electronic states at each minimum and top. Structures, and every value that names no other method, are from r²SCAN+rVV10 on a shifted 2×2 k-mesh, at its own lattice constant. The values of HSE06+rVV10, rev-vdW-DF2, RPBE are single points at those structures, and not their own minima or saddles. HSE06's rVV10 has our DFT code's own fitted damping. RPBE has no dispersion. Each value under energies includes the change that r²SCAN+rVV10 gave on a shifted 4×4 k-mesh. The periodic cell is neutral, with one guest, and the sheet free-standing, with no substrate, metal film or field. Energies are static, with no zero-point or thermal terms, and with collinear spin and no spin–orbit coupling.", "search": "The learned potential PET-MAD-S 1.6 proposed the structures: it dropped the atom on up to ten spots of each face (or of one, where they're alike) and put it at 16 random places in the sheet, all within 2.3 Å of the defect's middle, and relaxed 15 ways through, of which 1 had its minima relaxed in DFT. The minima and tops given here were then relaxed in r²SCAN+rVV10, with every atom free and the cell fixed, the tops by a climbing elastic band. The atom was also dropped into the widest channel in r²SCAN+rVV10 itself. The path is the lowest over all those hops, which may be joined through copies by symmetry. Hops that looked far lower than the highest weren't climbed. No path was tried on which the atom stays behind in place of one of the sheet's, so a lower route may exist.", "lab_check": "The barriers are unchecked, as we found no measured one for a metal's passage through a known opening. Against related measurements, mostly on supported sheets or bulk crystals, r²SCAN+rVV10 missed two of our marks. Taking a top under the free atom's energy plus 0.3 eV as passable, it gave 4 of 5 reported outcomes (3 of them inferred with DFT's help), but not the only one that was blocked, Au at bilayer silica. For K on graphene it gave a binding 46% (0.46 eV) stronger, and a height just over 7% lower, than those on graphite, against marks of 25% and 7%. It met our marks on 6 bond lengths in graphene's holes (1.2% off on average; 4 are EXAFS fits of N-doped carbon powders) and on adatoms' sites and magnetism (5 of 6 right, but not Co's site).", "known_errors": "The search can miss a lower path or minimum. A second one, with other random starts and twice the effort, moved 5 of 58 random cases' barriers by over 0.1 eV: one down by 0.4 eV (53%), and four up by 8 to 14%. Another learned potential led DFT to a barrier over 0.1 eV lower in 2 of 27 (by 4 to 5%), and to such a deeper minimum in 1 of 28 (by 7% of its binding). Cells about twice as large moved 10 barriers by 0.05 eV on average (1.5% of their mean, but 45% of the smallest), and their binding energies by up to 7%, though the cases that depend most on the k-mesh weren't among them. In 4 cases VASP, on the same structures, differed by up to 0.02 eV in the barrier (at most 8%) and up to 0.13 eV in the binding energy (29% of that one).", "definitions": "A minimum counts if the guest has pulled none of the sheet's atoms from its place and lies within 3.1 Å of the defect's axis, or else only where no other was found. A landing is the lowest such one that an atom dropped from that side relaxed into, which can lie within the sheet, or at which the proposed paths stopped at over 0.5 Å from the middle on that side, if the way from there has the same top. A barrier is the path's top over that landing, so it leaves out the energy to get away again afterwards. The binding energy is the free atom's and the empty sheet's, less that of the deepest minimum that counts, which needn't lie on the path. A height is over the sheet's middle plane, as that lies about the atom. The solid metal is fcc Ca.", "empty_sheet": {"cell": "C96", "unstrained_lattice_constant_A": 2.455, "faces_are_alike": true, "widest_straight_channel_radius_to_the_nuclei_A": 1.54, "buckling_A": 0.11, "cell_moment_muB": {"r²SCAN+rVV10": 0.0, "HSE06+rVV10": 0.0, "rev-vdW-DF2": 0.0, "RPBE": 0.0}, "work_function_of_the_upper_face_eV": 4.41, "about": "The cell holds two opposed boundaries, 9.7 Å apart, and its sides were relaxed before the guest came."}, "free_atom_moment_muB": {"r²SCAN+rVV10": 0.0, "HSE06+rVV10": 0.0, "rev-vdW-DF2": 0.0, "RPBE": 0.0}, "energies": {"barrier_from_above_eV": {"r²SCAN+rVV10": 9.92, "HSE06+rVV10": 10.29, "rev-vdW-DF2": 9.31, "RPBE": 9.05}, "binding_energy_eV": {"r²SCAN+rVV10": 2.1, "HSE06+rVV10": 1.78, "rev-vdW-DF2": 1.69, "RPBE": 1.14}, "top_over_the_free_atom_eV": {"r²SCAN+rVV10": 7.82, "HSE06+rVV10": 8.51, "rev-vdW-DF2": 7.62, "RPBE": 7.92}, "deepest_minimum_over_the_solid_metal_eV": {"r²SCAN+rVV10": 0.14}, "top_over_the_solid_metal_eV": {"r²SCAN+rVV10": 10.06}, "deepest_minimum_over_an_adatom_on_the_perfect_sheet_eV": {"r²SCAN+rVV10": -0.9, "HSE06+rVV10": -0.88, "rev-vdW-DF2": -0.77, "RPBE": -0.78}, "top_over_an_adatom_on_the_perfect_sheet_eV": {"r²SCAN+rVV10": 9.02, "HSE06+rVV10": 9.41, "rev-vdW-DF2": 8.54, "RPBE": 8.27}}, "agreement": {"barrier_from_above": "The 4 functionals span 1.24 eV (12% of r²SCAN+rVV10's value), and agree on the sign.", "binding_energy": "The 4 functionals span 0.96 eV (46% of r²SCAN+rVV10's value), and agree on the sign.", "top_over_the_free_atom": "The 4 functionals span 0.89 eV (11% of r²SCAN+rVV10's value), and agree on the sign."}, "rates": {"about": "log₁₀ of the passages a second of an atom at the upper landing, by Arrhenius's law with an assumed, and not calculated, attempt frequency of 10¹³ per second. It leaves out getting away on the far side, and the atom's leaving by easier ways.", "at_100_C": {"r²SCAN+rVV10": -121.0, "HSE06+rVV10": -126.0, "rev-vdW-DF2": -112.7, "RPBE": -109.2, "spread_in_decades": 16.7}, "at_400_C": {"r²SCAN+rVV10": -61.3, "HSE06+rVV10": -64.0, "rev-vdW-DF2": -56.7, "RPBE": -54.8, "spread_in_decades": 9.3}}, "landing_from_above": {"height_A": 1.86, "nearest_neighbours_A": {"C": [2.46, 2.46, 2.5, 2.54, 2.55, 2.57, 2.57]}, "guest_hirshfeld_moment_muB": 0.0, "guest_bader_charge_e": 1.46, "largest_move_of_a_sheet_atom_A": 0.33, "cell_moment_muB": {"r²SCAN+rVV10": 0.0, "HSE06+rVV10": 0.0, "rev-vdW-DF2": 0.0, "RPBE": 0.0}, "work_function_of_the_upper_face_eV": 3.2}, "top_of_the_path": {"height_A": -0.06, "nearest_neighbours_A": {"C": [2.02, 2.05, 2.22, 2.24, 2.26, 2.26, 2.37, 2.51, 2.68]}, "guest_hirshfeld_moment_muB": 0.0, "guest_bader_charge_e": 1.35, "sheet_bonds_opened": ["C–C from 1.49 to 3.76 Å"], "largest_move_of_a_sheet_atom_A": 1.75, "cell_moment_muB": {"r²SCAN+rVV10": 0.0, "HSE06+rVV10": 0.0, "rev-vdW-DF2": 0.0, "RPBE": 0.0}, "work_function_of_the_upper_face_eV": 4.5, "energy_of_bending_the_sheet_alone_eV": 10.0}, "path": {"about": "From above to below, in r²SCAN+rVV10, without the finer mesh. Energies count from the landing from above, and the images' include the smearing's entropy.", "steps": [{"minimum_eV": 0.0, "height_A": 1.86, "nearest_neighbours_A": {"C": [2.46, 2.46, 2.5, 2.54, 2.55, 2.57, 2.57]}}, {"hop": "climbed", "top_eV": 9.98, "images_height_A": [1.86, 1.88, 1.9, 1.59, -0.06, -1.85, -1.95, -1.88, -1.86], "images_eV": [0.0, 0.09, 0.68, 5.18, 9.99, 4.49, 0.61, 0.04, 0.0], "images_cell_moment_muB": [0, 0, 0, 0, 0, 0, 0, 0, 0]}, {"minimum_eV": 0.0, "height_A": -1.86, "nearest_neighbours_A": {"C": [2.46, 2.46, 2.5, 2.54, 2.55, 2.57, 2.57]}}], "crosses_this_far_from_the_axis_A": 0.7}, "structures": {"about": "Cartesian positions in Å, from r²SCAN+rVV10, of the guest and of 24 of the sheet's atoms about its way.", "cell": [[13.051, 0.0, 0.0], [0.0, 19.346, 0.0], [0.0, 0.0, 14.0]], "empty": ["C -2.78 1.10 0.05", "C -1.43 0.72 0.05", "C 0.95 1.38 0.04", "C -0.44 1.71 0.04", "C 1.84 2.52 0.03", "C 1.38 3.87 0.01", "C -0.92 3.08 0.02", "C 3.74 -1.10 0.05", "C 3.26 2.38 0.04", "C 3.26 -2.38 0.04", "C -2.31 -3.41 0.02", "C 2.89 0.00 0.06", "C 1.50 0.00 0.05", "C 3.74 1.10 0.05", "C 1.84 -2.52 0.03", "C -0.44 -1.71 0.04", "C 0.95 -1.38 0.04", "C -0.92 -3.08 0.02", "C 0.00 -4.16 0.01", "C 1.38 -3.87 0.01", "C -1.43 -0.72 0.05", "C -3.64 0.00 0.06", "C -2.78 -1.10 0.05", "C -3.27 -2.38 0.04"], "landing_from_above": ["Ca -0.12 0.01 1.66", "C -2.80 1.11 -0.23", "C -1.44 0.72 -0.28", "C 0.95 1.40 -0.18", "C -0.45 1.73 -0.22", "C 1.85 2.54 -0.13", "C 1.39 3.88 -0.07", "C -0.92 3.09 -0.13", "C 3.75 -1.11 -0.16", "C 3.26 2.39 -0.13", "C 3.26 -2.39 -0.10", "C -2.32 -3.42 -0.07", "C 2.90 0.00 -0.20", "C 1.51 0.00 -0.23", "C 3.75 1.11 -0.18", "C 1.85 -2.54 -0.09", "C -0.45 -1.73 -0.20", "C 0.95 -1.40 -0.17", "C -0.92 -3.09 -0.10", "C 0.00 -4.17 -0.03", "C 1.39 -3.87 -0.03", "C -1.44 -0.73 -0.27", "C -3.65 0.00 -0.21", "C -2.80 -1.11 -0.21", "C -3.28 -2.38 -0.12"], "top_of_the_path": ["Ca 0.63 -0.37 -0.13", "C -2.72 1.07 -0.06", "C -1.35 0.70 -0.02", "C 1.08 1.60 -1.16", "C -0.38 1.72 -0.62", "C 1.93 2.68 -0.90", "C 1.43 3.96 -0.63", "C -0.88 3.08 -0.55", "C 3.64 -1.12 -0.43", "C 3.34 2.44 -0.78", "C 3.18 -2.31 0.20", "C -2.40 -3.45 0.71", "C 2.94 0.07 -1.01", "C 1.74 0.36 -1.66", "C 3.80 1.14 -0.72", "C 1.80 -2.62 0.71", "C -0.50 -1.89 1.07", "C 0.93 -1.74 1.35", "C -1.01 -3.19 0.87", "C -0.05 -4.24 0.70", "C 1.34 -3.95 0.55", "C -1.42 -0.77 0.62", "C -3.60 0.00 0.21", "C -2.79 -1.09 0.56", "C -3.32 -2.37 0.64"]}, "run_times": ["relaxation with r²SCAN+rVV10 in our DFT code (2 atoms): 4 s on 8 vCPUs (AMD EPYC).", "starting structures, relaxed by the learned potential PET-MAD-S 1.6 (96 atoms): 95 s on 4 vCPUs (AMD EPYC).", "relaxation with r²SCAN+rVV10 in our DFT code (96 atoms): 37 s on 16 vCPUs (AMD EPYC).", "r²SCAN+rVV10 relaxations in our DFT code, with searches for lower electronic states, 7 runs (96 to 97 atoms): 43 to 342 s each on 16 vCPUs (AMD EPYC).", "a search for resting places and paths, by the learned potential PET-MAD-S 1.6 (97 atoms): 551 s on 8 vCPUs (AMD EPYC).", "r²SCAN+rVV10 climbing elastic band in our DFT code, with a search for lower electronic states at its top (97 atoms): 476 s on 16 vCPUs (AMD EPYC).", "single points in our DFT code, with searches for lower electronic states, by r²SCAN+rVV10, rev-vdW-DF2, RPBE, 4 runs (1 to 97 atoms): 96 to 294 s each on 16 vCPUs (AMD EPYC, Intel Xeon).", "HSE06+rVV10 single point in our DFT code, started from r²SCAN+rVV10's, with searches for lower electronic states, 4 runs (1 to 97 atoms): 13 to 33 s each on one H200.", "single points in our DFT code, with searches for lower electronic states, by r²SCAN+rVV10 (96 atoms): 153 s on 16 vCPUs (AMD EPYC).", "r²SCAN+rVV10 relaxation of the solid metal in our DFT code (1 atoms): 36 s on 8 vCPUs (AMD EPYC)."]}